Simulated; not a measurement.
{"formula": "Mn3Ni3As2P", "space_group": "P-62m", "property": "plasma frequency and Fermi velocity", "method": {"name": "r²SCAN", "program": "The DFT code and BoltzTraP2 26.3.1", "known_error": "In our tests on 28 metals, its plasma frequencies missed the measured ones by 13% in the median and were mostly too high, most of all in the magnets Fe and FeSn, at 1.7 and 2.6 times the measured."}, "notes": ["BoltzTraP2 interpolated the bands from 402 irreducible k-points. The sums over the Fermi surface are at 300 K, without spin–orbit coupling. The plasma frequency is Drude's, unscreened. All electrons are taken to have one mean free path λ, which isn't calculated. Correlations that make electrons heavier are left out.", "These are the figures of the magnetic order that is given, and can change much with that order.", "The remaining notes are on the crystal's structure and ground state.", "r²SCAN can give a metal moments that are too large, or that the real one lacks, and can choose the wrong order.", "r²SCAN's large moments on Mn made several metals' volumes over 5% too large in our tests."], "caution": "The crystal's structure or ground state is in some doubt; see the notes after the results.", "values": {"plasma_frequency_eV": 2.61, "rms_fermi_velocity_1e5_m_per_s": 3.1, "resistivity_times_mean_free_path_1e-16_ohm_m2": 23.6, "lowest_plasma_frequency_eV": 1.91, "highest_plasma_frequency_eV": 3.63, "resistivity_times_mean_free_path_along_best_axis_1e-16_ohm_m2": 12.9, "resistivity_times_mean_free_path_along_worst_axis_1e-16_ohm_m2": 40.0}, "structure": {"cell": {"a": 6.107, "c": 3.648}, "sites": [["Mn", "3f", 0.4008, 0, 0], ["Ni", "3g", 0.7598, 0, 0.5], ["As", "2d", "1/3", "2/3", 0.5], ["P", "1a", 0, 0, 0]], "relaxed_in": "r²SCAN", "starting_structure": "a calculated one from the Open Quantum Materials Database"}, "ground_state": {"method": "r²SCAN", "program": "dft", "energy_above_hull_meV_per_atom": 15, "magnetic_order": "antiferromagnetic"}, "notes_on_the_results": {"notes": ["The plasma frequency is 1.91 eV in the ab plane and 3.63 along c, with a root mean square of 2.61. On their own k-mesh, these sums have 0.35 states per eV and atom at the Fermi level.", "The resistivity times λ is 40.0 × 10⁻¹⁶ Ω m² in the ab plane and 12.9 along c, with a harmonic mean of 23.6.", "The remaining notes are on the crystal's structure and ground state.", "A non-collinear magnetic order, of which none was calculated, is likely to be lower."]}, "run_times": {"this_property": ["r²SCAN single point with band energies, 6 runs (18 atoms, 360 k-points, spin-polarised): from 58 s (bands at 70 k-points) to 2.1 min (bands at 320 k-points) on 16 vCPUs (AMD EPYC), summing to 9.6 min.", "BoltzTraP2, band interpolation and Boltzmann transport, 3 runs (18 atoms, 18 bands): from 5 s (165 irreducible k-points) to 6 s (402 irreducible k-points) on 4 vCPUs (AMD EPYC), summing to 17 s.", "Together these used 2.6 vCPU-hours."]}}